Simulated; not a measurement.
{"formula": "MnTiO3", "space_group": "R-3", "property": "shifts of the vibrations at Γ with pressure", "method": {"name": "harmonic modes at Γ, from force constants by displacements in r²SCAN+U, in cells with 2% less and more volume, with the shape and atoms relaxed, in the same magnetic order", "program": "The DFT code, with our own scripts for the modes and their slopes", "known_error": "We haven't tested a magnet's slopes against measurement, but in 14 insulators without moments, half of 62 measured slopes, all under 10 cm⁻¹ per GPa, were met within 0.4."}, "notes": ["A Grüneisen parameter is −d ln ν/d ln V, and a slope is that times the frequency over the bulk modulus, both at zero pressure and 0 K.", "In our tests, two codes' Grüneisen parameters differed by up to 0.15 for lines above 170 cm⁻¹, and mostly by up to 0.4 for those from 90 to 150, and none under 90 was compared. For a line near 90 cm⁻¹ that pressure softens fast, they were −5.9 and −4.4.", "Polar modes are taken at their transverse frequencies.", "The remaining notes are on the crystal's structure and ground state.", "In our tests on oxides of divalent Mn or Ni, the gap in r²SCAN with a U was mostly too narrow, by up to 1.8 eV.", "r²SCAN+U can choose the wrong magnetic order, or give one to a crystal that really has none."], "structure": {"cell": {"a": 5.143, "c": 14.29}, "sites": [["Mn", "6c", 0, 0, 0.1408], ["Ti", "6c", 0, 0, 0.3525], ["O", "18f", 0.015, 0.3775, 0.9227]], "relaxed_in": "r²SCAN+U (U = 1.7 eV on Mn and 1.4 eV on Ti)", "starting_structure": "a measured one from the Crystallography Open Database"}, "values": {"highest_mode_slope_cm-1_per_GPa": 3.0, "highest_mode_gruneisen_parameter": 0.77, "least_gruneisen_parameter_of_modes_from_50_cm-1": 0.77, "modes": [{"frequency_cm-1": 164, "symmetry": "Ag", "allowed_in": "Raman", "gruneisen_parameter": 2.3, "slope_cm-1_per_GPa": 2.1, "kinetic_energy_and_motion": "Mn 88%"}, {"frequency_cm-1": 198, "symmetry": "Eg", "allowed_in": "Raman", "gruneisen_parameter": 1.73, "slope_cm-1_per_GPa": 2.0, "kinetic_energy_and_motion": "Mn 89%"}, {"frequency_cm-1": 210, "symmetry": "Eu", "allowed_in": "infrared", "gruneisen_parameter": 2.49, "slope_cm-1_per_GPa": 3.0, "kinetic_energy_and_motion": "Mn 59%, Ti 24%, O 17%"}, {"frequency_cm-1": 220, "symmetry": "Au", "allowed_in": "infrared", "gruneisen_parameter": 2.36, "slope_cm-1_per_GPa": 3.0, "kinetic_energy_and_motion": "Mn 54%, O 42%"}, {"frequency_cm-1": 238, "symmetry": "Ag", "allowed_in": "Raman", "gruneisen_parameter": 1.15, "slope_cm-1_per_GPa": 1.6, "kinetic_energy_and_motion": "Ti 87%"}, {"frequency_cm-1": 263, "symmetry": "Eg", "allowed_in": "Raman", "gruneisen_parameter": 1.08, "slope_cm-1_per_GPa": 1.6, "kinetic_energy_and_motion": "O 91%"}, {"frequency_cm-1": 288, "symmetry": "Eu", "allowed_in": "infrared", "gruneisen_parameter": 1.91, "slope_cm-1_per_GPa": 3.2, "kinetic_energy_and_motion": "O 72%, Ti 24%; stretches Ti–O"}, {"frequency_cm-1": 333, "symmetry": "Eg", "allowed_in": "Raman", "gruneisen_parameter": 1.49, "slope_cm-1_per_GPa": 2.9, "kinetic_energy_and_motion": "Ti 53%, O 45%; stretches Ti–O"}, {"frequency_cm-1": 357, "symmetry": "Ag", "allowed_in": "Raman", "gruneisen_parameter": 1.01, "slope_cm-1_per_GPa": 2.1, "kinetic_energy_and_motion": "O 99%"}, {"frequency_cm-1": 371, "symmetry": "Au", "allowed_in": "infrared", "gruneisen_parameter": 1.0, "slope_cm-1_per_GPa": 2.1, "kinetic_energy_and_motion": "O 74%, Ti 18%"}, {"frequency_cm-1": 408, "symmetry": "Eu", "allowed_in": "infrared", "gruneisen_parameter": 1.38, "slope_cm-1_per_GPa": 3.2, "kinetic_energy_and_motion": "O 91%"}, {"frequency_cm-1": 467, "symmetry": "Eg", "allowed_in": "Raman", "gruneisen_parameter": 0.93, "slope_cm-1_per_GPa": 2.5, "kinetic_energy_and_motion": "O 69%, Ti 29%"}, {"frequency_cm-1": 471, "symmetry": "Ag", "allowed_in": "Raman", "gruneisen_parameter": 1.41, "slope_cm-1_per_GPa": 3.8, "kinetic_energy_and_motion": "O 99%; stretches Ti–O"}, {"frequency_cm-1": 486, "symmetry": "Au", "allowed_in": "infrared", "gruneisen_parameter": 1.26, "slope_cm-1_per_GPa": 3.5, "kinetic_energy_and_motion": "O 57%, Ti 42%; stretches Ti–O"}, {"frequency_cm-1": 509, "symmetry": "Eu", "allowed_in": "infrared", "gruneisen_parameter": 1.53, "slope_cm-1_per_GPa": 4.5, "kinetic_energy_and_motion": "O 87%; stretches Ti–O"}, {"frequency_cm-1": 595, "symmetry": "Eg", "allowed_in": "Raman", "gruneisen_parameter": 1.41, "slope_cm-1_per_GPa": 4.8, "kinetic_energy_and_motion": "O 87%; stretches Ti–O"}, {"frequency_cm-1": 675, "symmetry": "Ag", "allowed_in": "Raman", "gruneisen_parameter": 0.81, "slope_cm-1_per_GPa": 3.2, "kinetic_energy_and_motion": "O 99%; stretches Ti–O"}, {"frequency_cm-1": 676, "symmetry": "Au", "allowed_in": "infrared", "gruneisen_parameter": 0.77, "slope_cm-1_per_GPa": 3.0, "kinetic_energy_and_motion": "O 95%; stretches Ti–O"}], "bulk_modulus_GPa": 174, "percent_change_of_axes_for_1_percent_of_volume": {"a": 0.26, "c": 0.48}}, "measured": ["The measured highest Raman-active phonon that isn't an LO mode is 684 cm⁻¹, at room temperature, by Raman spectroscopy, on a polycrystal (Maurya and Singh, arXiv:1901.06843, 2019).", "A measured frequency includes anharmonicity, which a harmonic one leaves out, and a mode that the measurement doesn't see can lie higher.", "Measured: bulk modulus 170 GPa."], "ground_state": {"method": "r²SCAN+U", "program": "dft", "energy_above_hull_meV_per_atom": 0, "magnetic_order": "antiferromagnetic"}, "notes_on_the_results": {"notes": ["A separate calculation of its harmonic spectrum, by frozen waves, found no imaginary mode at its own wavevectors."]}, "run_times": {"this_property": ["r²SCAN+U relaxation in a fixed cell, 5 runs (10 atoms, 7×7×7 k-mesh, spin-polarised): from 11 s (1 step) to 25 s (4 steps) on 16 vCPUs (AMD EPYC), summing to 82 s.", "r²SCAN+U finite-difference Γ-point phonons with their ground state, 3 runs (10 atoms, 162 k-points, spin-polarised): 2.0 to 2.6 min each on 16 vCPUs (AMD EPYC), summing to 6.8 min.", "Together these used 2.2 vCPU-hours."]}}